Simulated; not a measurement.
{"formula": "Sr6Ag5Au", "space_group": "Cmmm", "property": "electric field gradients and quadrupole couplings", "method": {"name": "r²SCAN", "program": "dft", "known_error": "In our tests on 74 crystals, 83 quadrupole couplings of various elements lay typically 10% from the measured ones, and within 25% four times in five, though small ones can be far off."}, "notes": ["Spin–orbit coupling is left out, which can move the gradients at and beside Au. In our tests it moved some heavy elements' by next to nothing, and Bi's in Bi₂Se₃ by over half."], "caution": "Some of these results are doubtful; see the notes after them.", "structure": {"cell": {"a": 5.497, "b": 16.511, "c": 7.721}, "sites": [["Sr", "4k", 0, 0, 0.2555], ["Sr", "8n", 0, 0.3359, 0.2521], ["Ag", "2b", 0.5, 0, 0], ["Ag", "4i", 0, 0.1668, 0], ["Ag", "4j", 0, 0.1713, 0.5], ["Au", "2c", 0.5, 0, 0.5]], "relaxed_in": "r²SCAN", "starting_structure": "a calculated one from the Alexandria database"}, "values": {"sites": null}, "ground_state": {"method": "r²SCAN", "program": "dft", "energy_above_hull_meV_per_atom": 60, "magnetic_order": "none"}, "notes_on_the_results": {"notes": ["The gradients are for atoms at rest. Vzz is the tensor's principal value of largest size, in 10²¹ V/m², and η its asymmetry. C_Q is the size of eQVzz/h, for ¹⁹⁷Au, which has spin 3/2 and Q = +547 mb (Stone, IAEA, INDC(NDS)-0833, 2021). A site's number counts its element's sites in the structure's order. None is given as a value, since a gradient at Au didn't settle.", "The gradient at Au didn't settle, since its Vzz of about +1.05 changes by 1.72 on a coarser mesh of k-points.", "Vzz at other sites: Sr1 +0.53, Sr2 −0.35, Ag1 −0.92, Ag2 +0.44, Ag3 +0.27. Vzz at Ag is unsure, since it changes much with the k-points.", "At another element's site that isn't called unsure, a coarser mesh of k-points may change the gradient by up to a quarter, or by 0.04 × 10²¹ V/m² where it is small."]}, "run_times": {"this_property": ["r²SCAN single point with electric field gradients, 2 runs (12 atoms, 800 eV cutoff): 24 s (270 k-points) and 55 s (540 k-points) on 16 vCPUs (AMD EPYC)."]}}